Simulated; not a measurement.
{"fragment": "cyclo[CCH2CH2CHCHCHCH2CH]", "formula": "C8H10", "face": "Ir(100)", "about": "Part of a network of reactions for the thermal atomic layer deposition of Ir on itself. The slab was cut from the crystal at rev-vdW-DF2's lattice (a = 3.859 Å), and is 7.7 Å thick, with its lowest 60% of atoms held. In rev-vdW-DF2 its surface energy is 22% above that of the lowest face that was tried, (111). In rev-vdW-DF2's tests of this slab with Cl, CO and an adatom, a finer k-mesh than the energies' moved an energy of adsorption by up to 0.009 eV (0.5%), a wider cell (where the site was the same) by 0.02 eV (0.9%), and more held layers by 0.06 eV (3.3%), where the percentages are of those energies' mean size. This face is as it was cut. A real clean Ir(100) takes on a denser, nearly hexagonal top layer, which many adsorbates undo, and which wasn't calculated.", "method": "Plane-wave PAW DFT. rev-vdW-DF2 made the structures and vibrations, from starts that learned potentials proposed, and r²SCAN+rVV10, optB88-vdW and RPBE are single points on those structures. optB88-vdW is close kin to rev-vdW-DF2, so their agreement shows little, and RPBE has no dispersion, so it binds large fragments too weakly. A star marks what is adsorbed. Each fragment is alone in its cell on a clean face, where a film that grows is crowded and rough. Energies are electronic, with no zero-point energy unless they say so. The slab is Ir80, with its lowest 48 atoms held, in a cell of 1.19 nm² by 25 Å, with a dipole correction. Its k-mesh is 2×2 shifted for structures and 3×3 shifted for energies, which are extrapolated from a Gaussian smearing of 0.2 eV. Each energy had a search for lower electronic states. rev-vdW-DF2's also tested for a magnet, and the other methods have spin only where it found one. Free molecules and solids were relaxed in rev-vdW-DF2 too, in cells and meshes of their own, and each method has one cutoff for them and the slab. Atoms count as bonded within 1.22 times the sum of their covalent radii plus 0.1 Å, and hollows of different stacking aren't told apart. Wavenumbers are with the slab held still, so by the reduced mass the stretch of a bond to one of its atoms is too low, by up to about half where that atom is much the lighter.", "search": "The learned potential PET-MAD relaxed 112 starts, which were made by docking it at random sites. It then tried 96 changes to the lowest. Another learned potential relaxed 144 more starts. DFT relaxed 5 of the proposed structures.", "known_errors": ["Against 9 binding energies of H, O and small molecules on Ru, Rh and Ir, derived from measurements, the mean absolute error was 0.33 eV (29% of the mean size) in rev-vdW-DF2, 0.49 (43%) in r²SCAN+rVV10, 0.33 (29%) in optB88-vdW and 0.29 (25%) in RPBE. In rev-vdW-DF2, all of them were too strong. RPBE's error is mostly that of NH₃ and two alkanes, which it binds too weakly or not at all. In rev-vdW-DF2, 7 differences between them of over 0.2 eV (0.61 on average) were 25% off, and 100% had the right sign. So rev-vdW-DF2 missed our pass mark (0.2 eV and 25%, with differences under 50% off and 85% right in sign). Trends between faces are barely tested. No measured case had a halogen, a precursor or a large ligand, or was on Mo or a compound.", "A random 75 early fragments were searched again, about three times as hard and from another seed. In rev-vdW-DF2 that found a state over 0.1 eV lower (3% of a mean formation energy) in 6 of them, by at most 0.8 eV. The larger ones among them had had about 50 to 65 starts on PET-MAD, where later ones have 112."], "first_starts_that_became_something_else_on_PET-MAD": {"cyclo[CCCH2CH2CHCHCHCH2]* + H*": 7, "cyclo[CCH2CH2CHCCHCH2CH]* + H*": 6, "[CH]1[CH2][CH][CH]2[CH][CH2][CH2][C]12*": 4, "cyclo[CCH2CHCHCHCHCH2CH]* + H*": 1, "others": 6}, "formation_energy_eV": {"reaction": "8 CH4(g) → cyclo[CCH2CH2CHCHCHCH2CH]* + 11 H2(g)", "rev-vdW-DF2": 5.8, "r²SCAN+rVV10": 6.4, "optB88-vdW": 5.87, "RPBE": 8.84, "range": "3.04 eV, 45% of their mean size (0.60 eV without RPBE)", "signs": "agree"}, "in_rev-vdW-DF2": {"bonded": "C to 1 Ir (×5)", "bonds_to_the_slab_Å": {"C1–Ir(s)": [1.91], "C2–Ir(s)": [2.12], "C7–Ir(s)": [2.16], "C9–Ir(s)": [2.45], "C11–Ir(s)": [2.17]}, "own_bonds_Å": {"C1–C2": 1.47, "C2–C4": 1.53, "C4–C7": 1.52, "C7–C9": 1.46, "C9–C11": 1.45, "C11–C13": 1.52, "C1–C16": 1.49, "C13–C16": 1.55}, "bader_charge_e": -0.09, "bader_charges_e": {"C1": -0.14, "C2": -0.1, "C4": 0.06, "C7": -0.08, "C9": -0.1, "C11": -0.09, "C13": 0.06, "C16": 0.04}, "work_function_eV": {"clean": 5.81, "with_it": 4.53}, "d_band_centre_of_the_bonded_atoms_when_clean_eV": -2.02, "largest_move_of_a_slab_atom_Å": 0.15, "wavenumbers_cm-1": "73 104 148 152 236 283 293 317 351 410 437 514 564 614 627 700 730 793 814 830 869 898 919 944 978 994 1014 1055 1102 1122 1141 1178 1210 1213 1266 1278 1309 1318 1355 1383 1390 1401 1414 1431 2849 2889 2901 2922 2937 2967 2971 2972 2982 2991", "poses_and_their_eV_above_it_on_the_structures_mesh": [["C to 1 Ir (×5)", 0.0], ["C to 2 Ir; C to 1 Ir (×4)", 0.04], ["C to 2 Ir; C to 1 Ir (×4)", 0.08], ["C to 2 Ir (×3); C to 1 Ir (×2); H to 1 Ir", 0.42]], "structure_Å": "C1 0.00 0.00 1.92; C2 -1.46 -0.06 2.04; H3 -1.76 -1.03 2.48; C4 -2.10 1.09 2.82; H5 -3.18 0.90 2.87; H6 -1.73 1.09 3.87; C7 -1.90 2.48 2.24; H8 -2.67 3.17 2.61; C9 -0.62 3.17 2.16; H10 -0.76 4.26 2.13; C11 0.78 2.82 2.30; H12 1.36 3.74 2.45; C13 1.46 1.71 3.07; H14 2.48 1.64 2.66; H15 1.57 2.06 4.11; C16 0.84 0.29 3.11; H17 1.67 -0.44 3.16; H18 0.23 0.17 4.03; Ir(s) 0.60 -0.09 0.11; Ir(s) -2.12 -0.09 0.03; Ir(s) -2.14 2.66 0.10; Ir(s) 0.68 2.70 0.13"}, "run_times": ["a search for a fragment's poses with the learned potential PET-MAD (98 atoms): 770 s on 16 vCPUs (AMD EPYC).", "relaxations with a learned potential, and not DFT (98 atoms): 18 s on one shared H100.", "rev-vdW-DF2 relaxation of a slab, 6 runs (80 to 98 atoms): 58 to 667 s each on 16 vCPUs (AMD EPYC, Intel Xeon).", "rev-vdW-DF2 single point on a slab, with a search for lower electronic states, 4 runs (80 to 98 atoms): 29 to 1,358 s each on 16 vCPUs (AMD EPYC, Intel Xeon).", "r²SCAN+rVV10 single point on a slab, with a search for lower electronic states, 2 runs (80 to 98 atoms): 193 to 837 s each on 16 vCPUs (AMD EPYC, Intel Xeon).", "optB88-vdW single point on a slab, with a search for lower electronic states, 2 runs (80 to 98 atoms): 49 to 314 s each on 16 vCPUs (AMD EPYC, Intel Xeon).", "RPBE single point on a slab, with a search for lower electronic states, 2 runs (80 to 98 atoms): 56 to 73 s each on 16 vCPUs (AMD EPYC).", "rev-vdW-DF2 force constants of an adsorbate by finite differences in the DFT code, 3 runs (98 atoms): 1,396 to 2,273 s each on 16 vCPUs (Intel Xeon)."]}